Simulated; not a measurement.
{"formula": "Rh5Zn2Al", "space_group": "I4/mmm", "property": "plasma frequency and Fermi velocity", "method": {"name": "r²SCAN", "program": "The DFT code and BoltzTraP2 26.3.1", "known_error": "In our tests on 28 metals, its plasma frequencies missed the measured ones by 13% in the median and were mostly too high, most of all in the magnets Fe and FeSn, at 1.7 and 2.6 times the measured."}, "notes": ["BoltzTraP2 interpolated the bands from 180 irreducible k-points. The sums over the Fermi surface are at 300 K, without spin–orbit coupling. The plasma frequency is Drude's, unscreened. All electrons are taken to have one mean free path λ, which isn't calculated. Correlations that make electrons heavier are left out."], "values": {"plasma_frequency_eV": 4.37, "rms_fermi_velocity_1e5_m_per_s": 3.9, "resistivity_times_mean_free_path_1e-16_ohm_m2": 10.7, "lowest_plasma_frequency_eV": 3.82, "highest_plasma_frequency_eV": 4.62, "resistivity_times_mean_free_path_along_best_axis_1e-16_ohm_m2": 9.87, "resistivity_times_mean_free_path_along_worst_axis_1e-16_ohm_m2": 12.9}, "structure": {"cell": {"a": 3.942, "c": 13.938}, "sites": [["Rh", "2a", 0, 0, 0], ["Rh", "8g", 0, 0.5, 0.1259], ["Zn", "4e", 0, 0, 0.2508], ["Al", "2b", 0, 0, 0.5]], "relaxed_in": "r²SCAN", "starting_structure": "a calculated one from the Alexandria database"}, "ground_state": {"method": "r²SCAN", "program": "dft", "energy_above_hull_meV_per_atom": 103, "magnetic_order": "none"}, "notes_on_the_results": {"notes": ["The plasma frequency is 4.62 eV in the ab plane and 3.82 along c, with a root mean square of 4.37. On their own k-mesh, these sums have 0.65 states per eV and atom at the Fermi level.", "The resistivity times λ is 9.87 × 10⁻¹⁶ Ω m² in the ab plane and 12.9 along c, with a harmonic mean of 10.7."]}, "run_times": {"this_property": ["r²SCAN single point with band energies, 2 runs (8 atoms, 400 k-points): 22 s (bands at 87 k-points) and 32 s (bands at 180 k-points) on 4 vCPUs (Intel Xeon).", "r²SCAN single point with band energies (8 atoms, 400 k-points, bands at 320 k-points): 7 s on 16 vCPUs (AMD EPYC).", "BoltzTraP2, band interpolation and Boltzmann transport, 2 runs (8 atoms, 10 bands): 5 s (87 irreducible k-points) and 6 s (180 irreducible k-points) on 4 vCPUs (AMD EPYC).", "Together these used 6.2 vCPU-minutes."]}}